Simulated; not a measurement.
{"formula": "PdPt5", "space_group": "Cmmm", "property": "band gap", "method": {"name": "HSE06, without phonons or spin–orbit coupling", "program": "dft", "known_error": "In our tests HSE06 closed several narrow gaps, of up to 0.3 eV, and an optical one of 0.75 eV. A zero can also be false where the real crystal has a lower symmetry."}, "structure": {"cell": {"a": 4.76, "b": 14.283, "c": 2.72}, "sites": [["Pd", "2a", 0, 0, 0], ["Pt", "2c", 0.5, 0, 0.5], ["Pt", "4i", 0, 0.3359, 0], ["Pt", "4j", 0, 0.1678, 0.5]], "relaxed_in": "r²SCAN", "starting_structure": "a calculated one from the Alexandria database"}, "values": {"band_gap_eV": 0.0, "band_gap_with_spin_orbit_eV": null}, "ground_state": {"method": "r²SCAN", "program": "dft", "energy_above_hull_meV_per_atom": 16, "band_gap_eV": 0.0, "band_gap_with_spin_orbit_eV": 0.0, "magnetic_order": "none"}, "notes_on_the_results": {"notes": ["HSE06 with spin–orbit coupling wasn't run, since so plain a metal would have no gap with it either."]}, "run_times": {"this_property": ["HSE06 single point with band energies (6 atoms, 180 k-points, bands at 13 k-points): 21 s on 16 vCPUs (AMD EPYC)."]}}